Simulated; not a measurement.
{"series": "XPS shifts: pairs of H in oxygen vacancies in amorphous In–Ga–Zn oxides with Ga:Zn = 1:2", "what_changes": "In's share of the cations, and the rate of cooling where the members' names differ in it", "about": "These values are gathered from the members' own records, and the series may have further members that aren't given here. A pair of members is compared in the methods that have both. The methods disagree on it if two put it in opposite orders, each by more than any stated margin, and it's otherwise too close to tell if one is within that margin. Signs are counted likewise. A percentage is null where the mean size is within the margin. Agreement between methods doesn't show that they're right.", "quantities": [{"quantity": "the mean over a film of the Ga 2p shift of the nearest metal to an H on metal at charge +2, with the hole, in eV", "methods_and_checks": ["Plane-wave PAW DFT in VASP 6.6.1, with the potentials In_d, Ga_d_GW, Zn, O and H, at 450 eV, in a periodic amorphous cell of about 72 metal atoms, made self-consistent at the one k-point (¼, ¼, ¼). Each run begins with a rough one in PBEsol, which in a charged cell gives a BRMIX warning, as it starts from neutral atoms. Every run is a single point at a structure that r²SCAN relaxed in our DFT code, in a cell that a learned potential had quenched. A defect's structure is a minimum from a search about one site. It needn't be the lowest there, nor its charge the stable one. The cell has one defect for about 100 O, and a uniform background cancels any charge. Its O are matched to the perfect film's by the least movement, which also names any vacant site, and a distance from the defect is from the nearest of that site and its H. r²SCAN and LAK are meta-GGAs, and HSE06 is a screened hybrid. A shift is a core electron's binding energy, as XPS sees it, less its element's mean in the perfect cell. An initial-state shift has no hole, and is that of the depth of r²SCAN's 1s level, for the metals too. A shift with the hole comes from the cost in total energy of taking an electron from one atom's O 1s, In 3d, Ga 2p or Zn 2p shell and out of the cell, while the valence electrons relax, without spin, and the atoms and the other core electrons are held. That cost less the 1s level's depth is set against its mean over eight O, or two atoms of that metal, drawn at random from the perfect cell, and the difference is added to the initial-state shift. A defect's cell is aligned with the perfect one on the levels of the half of the atoms that lie furthest from the defect. The atoms described are any hydroxyl's O, the nearest metal to any H on metal and, where electrons are trapped, the nearby metal or pair of metals whose spheres gain most s electrons in r²SCAN. Beside an H, those must also match the metals that hold the electrons in our DFT code. If that leaves no O or no metal, the most changed one is added, which is that within 4 Å whose 1s level the defect moves most, up or down. In, Ga and Zn count as bonded to O within 2.65, 2.35 and 2.5 Å, and to H within 2.45, 2.2 and 2.25, and H to O within 1.3. An initial-state shift can have the wrong sign beside a defect: in our first 450 or so defects, r²SCAN's hole added 0.4 to 1.0 eV at a hydroxyl, and took 0.3 to 1.0 eV from a metal with trapped electrons, 0.2 ± 0.1 from a hydride's metal and 0.1 ± 0.2 from an O beside a vacancy. Beside a charged defect that was alone, with no free carriers, the shifts would be roughly 0.2 eV higher for each positive charge and lower for each negative one, which can be 100% of them, and that isn't added. The few drawn atoms leave the zero of the shifts with a hole unsure by about 0.04 eV, or 8% of a shift of 0.5 eV. In five defects' cells, a cutoff of 600 eV or four k-points moved r²SCAN's shifts by at most 0.01 eV, or 2% of their mean size. Between gases, such shifts were within about 5% of those of PySCF with all electrons, though each metal had only two or three gases. No larger cell was tried, and no second code has repeated a film. Against hydroxyls' measured O 1s shifts in eight crystalline hydroxides and oxyhydroxides, r²SCAN's were 14% (0.16 eV) off on average, mostly too small, which passes our bar of 25%. LAK's and HSE06's were 12% off. In amorphous InGaZnO₄, ZnGa₂O₄ and ZnAl₂O₄, seven separations of O 1s from a metal's line, less the same in that metal's own oxide, were 92% (0.23 eV) off in r²SCAN, which misses that bar, though the sources themselves scatter by 0.1 to 0.3 eV. The shifts of metal–metal bonds in GaSe and InSe had the right sign and were 33% too small, but are too few for a test. No shift at a vacancy or a hydride was checked. Sites with no such form, which can be most of them, give no value. Two sites that lead to one form count once, and a quantity is over those that have it in all its methods. The methods share their atoms, so they can agree on a difference that is only the sample's scatter."], "members": [{"member": "In:Ga:Zn = 0:1:2, cooled at 30 K/ps", "note": "Over 4 values, with a standard error of about 0.24.", "r²SCAN": 0.41, "LAK": 0.44, "HSE06": 0.44}, {"member": "In:Ga:Zn = 1:3:6, cooled at 10 K/ps", "note": "Over 6 values, with a standard error of about 0.09. In 1, the form relaxes to another structure in HSE06. In 1, the form leaves a lasting rearrangement of the film.", "r²SCAN": 0.4, "LAK": 0.41, "HSE06": 0.43}], "agreement": {"margin": 0.33, "all methods": {"on_each_member's_sign": {"agree": 2, "disagree": 0}, "on_each_pair's_order": {"agree": 0, "disagree": 0, "too_close_to_tell": 1}}, "LAK against r²SCAN": {"on_each_member's_sign": {"agree": 2, "disagree": 0}, "on_each_pair's_order": {"agree": 0, "disagree": 0, "too_close_to_tell": 1}, "mean_difference": 0.02, "mean_absolute_difference_as_percent_of_the_mean_size": 4.9, "mean_absolute_difference_in_changes_between_members_as_percent_of_their_mean_size": null}, "HSE06 against r²SCAN": {"on_each_member's_sign": {"agree": 2, "disagree": 0}, "on_each_pair's_order": {"agree": 0, "disagree": 0, "too_close_to_tell": 1}, "mean_difference": 0.03, "mean_absolute_difference_as_percent_of_the_mean_size": 7.4, "mean_absolute_difference_in_changes_between_members_as_percent_of_their_mean_size": null}}}, {"quantity": "the mean over a film of the Ga 2p shift of the nearest metal to an H on metal at charge 0, with the hole, in eV", "methods_and_checks": ["Plane-wave PAW DFT in VASP 6.6.1, with the potentials In_d, Ga_d_GW, Zn, O and H, at 450 eV, in a periodic amorphous cell of about 72 metal atoms, made self-consistent at the one k-point (¼, ¼, ¼). Each run begins with a rough one in PBEsol, which in a charged cell gives a BRMIX warning, as it starts from neutral atoms. Every run is a single point at a structure that r²SCAN relaxed in our DFT code, in a cell that a learned potential had quenched. A defect's structure is a minimum from a search about one site. It needn't be the lowest there, nor its charge the stable one. The cell has one defect for about 100 O, and a uniform background cancels any charge. Its O are matched to the perfect film's by the least movement, which also names any vacant site, and a distance from the defect is from the nearest of that site and its H. r²SCAN and LAK are meta-GGAs, and HSE06 is a screened hybrid. A shift is a core electron's binding energy, as XPS sees it, less its element's mean in the perfect cell. An initial-state shift has no hole, and is that of the depth of r²SCAN's 1s level, for the metals too. A shift with the hole comes from the cost in total energy of taking an electron from one atom's O 1s, In 3d, Ga 2p or Zn 2p shell and out of the cell, while the valence electrons relax, without spin, and the atoms and the other core electrons are held. That cost less the 1s level's depth is set against its mean over eight O, or two atoms of that metal, drawn at random from the perfect cell, and the difference is added to the initial-state shift. A defect's cell is aligned with the perfect one on the levels of the half of the atoms that lie furthest from the defect. The atoms described are any hydroxyl's O, the nearest metal to any H on metal and, where electrons are trapped, the nearby metal or pair of metals whose spheres gain most s electrons in r²SCAN. Beside an H, those must also match the metals that hold the electrons in our DFT code. If that leaves no O or no metal, the most changed one is added, which is that within 4 Å whose 1s level the defect moves most, up or down. In, Ga and Zn count as bonded to O within 2.65, 2.35 and 2.5 Å, and to H within 2.45, 2.2 and 2.25, and H to O within 1.3. An initial-state shift can have the wrong sign beside a defect: in our first 450 or so defects, r²SCAN's hole added 0.4 to 1.0 eV at a hydroxyl, and took 0.3 to 1.0 eV from a metal with trapped electrons, 0.2 ± 0.1 from a hydride's metal and 0.1 ± 0.2 from an O beside a vacancy. Beside a charged defect that was alone, with no free carriers, the shifts would be roughly 0.2 eV higher for each positive charge and lower for each negative one, which can be 100% of them, and that isn't added. The few drawn atoms leave the zero of the shifts with a hole unsure by about 0.04 eV, or 8% of a shift of 0.5 eV. In five defects' cells, a cutoff of 600 eV or four k-points moved r²SCAN's shifts by at most 0.01 eV, or 2% of their mean size. Between gases, such shifts were within about 5% of those of PySCF with all electrons, though each metal had only two or three gases. No larger cell was tried, and no second code has repeated a film. Against hydroxyls' measured O 1s shifts in eight crystalline hydroxides and oxyhydroxides, r²SCAN's were 14% (0.16 eV) off on average, mostly too small, which passes our bar of 25%. LAK's and HSE06's were 12% off. In amorphous InGaZnO₄, ZnGa₂O₄ and ZnAl₂O₄, seven separations of O 1s from a metal's line, less the same in that metal's own oxide, were 92% (0.23 eV) off in r²SCAN, which misses that bar, though the sources themselves scatter by 0.1 to 0.3 eV. The shifts of metal–metal bonds in GaSe and InSe had the right sign and were 33% too small, but are too few for a test. No shift at a vacancy or a hydride was checked. Sites with no such form, which can be most of them, give no value. Two sites that lead to one form count once, and a quantity is over those that have it in all its methods. The methods share their atoms, so they can agree on a difference that is only the sample's scatter."], "members": [{"member": "In:Ga:Zn = 0:1:2, cooled at 30 K/ps", "note": "Over 7 values, with a standard error of about 0.10. In 3, the form leaves a lasting rearrangement of the film.", "r²SCAN": 0.03, "LAK": 0.05, "HSE06": 0.04}, {"member": "In:Ga:Zn = 1:3:6, cooled at 10 K/ps", "note": "Over 7 values, with a standard error of about 0.10. In 1, the form leaves a lasting rearrangement of the film.", "r²SCAN": 0.15, "LAK": 0.14, "HSE06": 0.16}], "agreement": {"margin": 0.14, "all methods": {"on_each_member's_sign": {"agree": 0, "disagree": 0, "too_close_to_tell": 2}, "on_each_pair's_order": {"agree": 0, "disagree": 0, "too_close_to_tell": 1}}, "LAK against r²SCAN": {"on_each_member's_sign": {"agree": 0, "disagree": 0, "too_close_to_tell": 2}, "on_each_pair's_order": {"agree": 0, "disagree": 0, "too_close_to_tell": 1}, "mean_difference": 0.005, "mean_absolute_difference_as_percent_of_the_mean_size": null, "mean_absolute_difference_in_changes_between_members_as_percent_of_their_mean_size": null}, "HSE06 against r²SCAN": {"on_each_member's_sign": {"agree": 1, "disagree": 0, "too_close_to_tell": 1}, "on_each_pair's_order": {"agree": 0, "disagree": 0, "too_close_to_tell": 1}, "mean_difference": 0.01, "mean_absolute_difference_as_percent_of_the_mean_size": null, "mean_absolute_difference_in_changes_between_members_as_percent_of_their_mean_size": null}}}, {"quantity": "the mean over a film of the O 1s shift of a hydroxyl's O at charge +2, with the hole, in eV", "methods_and_checks": ["Plane-wave PAW DFT in VASP 6.6.1, with the potentials In_d, Ga_d_GW, Zn, O and H, at 450 eV, in a periodic amorphous cell of about 72 metal atoms, made self-consistent at the one k-point (¼, ¼, ¼). Each run begins with a rough one in PBEsol, which in a charged cell gives a BRMIX warning, as it starts from neutral atoms. Every run is a single point at a structure that r²SCAN relaxed in our DFT code, in a cell that a learned potential had quenched. A defect's structure is a minimum from a search about one site. It needn't be the lowest there, nor its charge the stable one. The cell has one defect for about 100 O, and a uniform background cancels any charge. Its O are matched to the perfect film's by the least movement, which also names any vacant site, and a distance from the defect is from the nearest of that site and its H. r²SCAN and LAK are meta-GGAs, and HSE06 is a screened hybrid. A shift is a core electron's binding energy, as XPS sees it, less its element's mean in the perfect cell. An initial-state shift has no hole, and is that of the depth of r²SCAN's 1s level, for the metals too. A shift with the hole comes from the cost in total energy of taking an electron from one atom's O 1s, In 3d, Ga 2p or Zn 2p shell and out of the cell, while the valence electrons relax, without spin, and the atoms and the other core electrons are held. That cost less the 1s level's depth is set against its mean over eight O, or two atoms of that metal, drawn at random from the perfect cell, and the difference is added to the initial-state shift. A defect's cell is aligned with the perfect one on the levels of the half of the atoms that lie furthest from the defect. The atoms described are any hydroxyl's O, the nearest metal to any H on metal and, where electrons are trapped, the nearby metal or pair of metals whose spheres gain most s electrons in r²SCAN. Beside an H, those must also match the metals that hold the electrons in our DFT code. If that leaves no O or no metal, the most changed one is added, which is that within 4 Å whose 1s level the defect moves most, up or down. In, Ga and Zn count as bonded to O within 2.65, 2.35 and 2.5 Å, and to H within 2.45, 2.2 and 2.25, and H to O within 1.3. An initial-state shift can have the wrong sign beside a defect: in our first 450 or so defects, r²SCAN's hole added 0.4 to 1.0 eV at a hydroxyl, and took 0.3 to 1.0 eV from a metal with trapped electrons, 0.2 ± 0.1 from a hydride's metal and 0.1 ± 0.2 from an O beside a vacancy. Beside a charged defect that was alone, with no free carriers, the shifts would be roughly 0.2 eV higher for each positive charge and lower for each negative one, which can be 100% of them, and that isn't added. The few drawn atoms leave the zero of the shifts with a hole unsure by about 0.04 eV, or 8% of a shift of 0.5 eV. In five defects' cells, a cutoff of 600 eV or four k-points moved r²SCAN's shifts by at most 0.01 eV, or 2% of their mean size. Between gases, such shifts were within about 5% of those of PySCF with all electrons, though each metal had only two or three gases. No larger cell was tried, and no second code has repeated a film. Against hydroxyls' measured O 1s shifts in eight crystalline hydroxides and oxyhydroxides, r²SCAN's were 14% (0.16 eV) off on average, mostly too small, which passes our bar of 25%. LAK's and HSE06's were 12% off. In amorphous InGaZnO₄, ZnGa₂O₄ and ZnAl₂O₄, seven separations of O 1s from a metal's line, less the same in that metal's own oxide, were 92% (0.23 eV) off in r²SCAN, which misses that bar, though the sources themselves scatter by 0.1 to 0.3 eV. The shifts of metal–metal bonds in GaSe and InSe had the right sign and were 33% too small, but are too few for a test. No shift at a vacancy or a hydride was checked. Sites with no such form, which can be most of them, give no value. Two sites that lead to one form count once, and a quantity is over those that have it in all its methods. The methods share their atoms, so they can agree on a difference that is only the sample's scatter."], "members": [{"member": "In:Ga:Zn = 0:1:2, cooled at 30 K/ps", "note": "Over 7 values, with a standard error of about 0.21. In 1, the form leaves a lasting rearrangement of the film.", "r²SCAN": 1.56, "LAK": 1.69, "HSE06": 1.6}, {"member": "In:Ga:Zn = 1:3:6, cooled at 10 K/ps", "note": "Over 8 values, with a standard error of about 0.15. In 1, the form relaxes to another structure in HSE06. In 1, the form leaves a lasting rearrangement of the film.", "r²SCAN": 1.54, "LAK": 1.67, "HSE06": 1.58}, {"member": "In:Ga:Zn = 1:1:2, cooled at 30 K/ps", "note": "Over 8 values, with a standard error of about 0.11. In 1, the form leaves a lasting rearrangement of the film.", "r²SCAN": 1.65, "LAK": 1.8, "HSE06": 1.68}, {"member": "In:Ga:Zn = 2:1:2, cooled at 10 K/ps", "note": "Over 7 values, with a standard error of about 0.12. In 2, the form relaxes to another structure in HSE06. In 1, the form leaves a lasting rearrangement of the film.", "r²SCAN": 1.48, "LAK": 1.62, "HSE06": 1.51}, {"member": "In:Ga:Zn = 3:1:2, cooled at 10 K/ps", "note": "Over 7 values, with a standard error of about 0.14. In 2, the form leaves a lasting rearrangement of the film.", "r²SCAN": 1.46, "LAK": 1.61, "HSE06": 1.48}], "agreement": {"margin": 0.3, "all methods": {"on_each_member's_sign": {"agree": 5, "disagree": 0}, "on_each_pair's_order": {"agree": 0, "disagree": 0, "too_close_to_tell": 10}}, "LAK against r²SCAN": {"on_each_member's_sign": {"agree": 5, "disagree": 0}, "on_each_pair's_order": {"agree": 0, "disagree": 0, "too_close_to_tell": 10}, "mean_difference": 0.14, "mean_absolute_difference_as_percent_of_the_mean_size": 9.1, "mean_absolute_difference_in_changes_between_members_as_percent_of_their_mean_size": null}, "HSE06 against r²SCAN": {"on_each_member's_sign": {"agree": 5, "disagree": 0}, "on_each_pair's_order": {"agree": 0, "disagree": 0, "too_close_to_tell": 10}, "mean_difference": 0.032, "mean_absolute_difference_as_percent_of_the_mean_size": 2.1, "mean_absolute_difference_in_changes_between_members_as_percent_of_their_mean_size": null}}}, {"quantity": "the mean over a film of the O 1s shift of the most changed O within 4 Å at charge 0, with the hole, in eV", "methods_and_checks": ["Plane-wave PAW DFT in VASP 6.6.1, with the potentials In_d, Ga_d_GW, Zn, O and H, at 450 eV, in a periodic amorphous cell of about 72 metal atoms, made self-consistent at the one k-point (¼, ¼, ¼). Each run begins with a rough one in PBEsol, which in a charged cell gives a BRMIX warning, as it starts from neutral atoms. Every run is a single point at a structure that r²SCAN relaxed in our DFT code, in a cell that a learned potential had quenched. A defect's structure is a minimum from a search about one site. It needn't be the lowest there, nor its charge the stable one. The cell has one defect for about 100 O, and a uniform background cancels any charge. Its O are matched to the perfect film's by the least movement, which also names any vacant site, and a distance from the defect is from the nearest of that site and its H. r²SCAN and LAK are meta-GGAs, and HSE06 is a screened hybrid. A shift is a core electron's binding energy, as XPS sees it, less its element's mean in the perfect cell. An initial-state shift has no hole, and is that of the depth of r²SCAN's 1s level, for the metals too. A shift with the hole comes from the cost in total energy of taking an electron from one atom's O 1s, In 3d, Ga 2p or Zn 2p shell and out of the cell, while the valence electrons relax, without spin, and the atoms and the other core electrons are held. That cost less the 1s level's depth is set against its mean over eight O, or two atoms of that metal, drawn at random from the perfect cell, and the difference is added to the initial-state shift. A defect's cell is aligned with the perfect one on the levels of the half of the atoms that lie furthest from the defect. The atoms described are any hydroxyl's O, the nearest metal to any H on metal and, where electrons are trapped, the nearby metal or pair of metals whose spheres gain most s electrons in r²SCAN. Beside an H, those must also match the metals that hold the electrons in our DFT code. If that leaves no O or no metal, the most changed one is added, which is that within 4 Å whose 1s level the defect moves most, up or down. In, Ga and Zn count as bonded to O within 2.65, 2.35 and 2.5 Å, and to H within 2.45, 2.2 and 2.25, and H to O within 1.3. An initial-state shift can have the wrong sign beside a defect: in our first 450 or so defects, r²SCAN's hole added 0.4 to 1.0 eV at a hydroxyl, and took 0.3 to 1.0 eV from a metal with trapped electrons, 0.2 ± 0.1 from a hydride's metal and 0.1 ± 0.2 from an O beside a vacancy. Beside a charged defect that was alone, with no free carriers, the shifts would be roughly 0.2 eV higher for each positive charge and lower for each negative one, which can be 100% of them, and that isn't added. The few drawn atoms leave the zero of the shifts with a hole unsure by about 0.04 eV, or 8% of a shift of 0.5 eV. In five defects' cells, a cutoff of 600 eV or four k-points moved r²SCAN's shifts by at most 0.01 eV, or 2% of their mean size. Between gases, such shifts were within about 5% of those of PySCF with all electrons, though each metal had only two or three gases. No larger cell was tried, and no second code has repeated a film. Against hydroxyls' measured O 1s shifts in eight crystalline hydroxides and oxyhydroxides, r²SCAN's were 14% (0.16 eV) off on average, mostly too small, which passes our bar of 25%. LAK's and HSE06's were 12% off. In amorphous InGaZnO₄, ZnGa₂O₄ and ZnAl₂O₄, seven separations of O 1s from a metal's line, less the same in that metal's own oxide, were 92% (0.23 eV) off in r²SCAN, which misses that bar, though the sources themselves scatter by 0.1 to 0.3 eV. The shifts of metal–metal bonds in GaSe and InSe had the right sign and were 33% too small, but are too few for a test. No shift at a vacancy or a hydride was checked. Sites with no such form, which can be most of them, give no value. Two sites that lead to one form count once, and a quantity is over those that have it in all its methods. The methods share their atoms, so they can agree on a difference that is only the sample's scatter."], "members": [{"member": "In:Ga:Zn = 0:1:2, cooled at 30 K/ps", "note": "Over 7 values, with a standard error of about 0.19. In 3, the form leaves a lasting rearrangement of the film.", "r²SCAN": -0.2, "LAK": -0.21, "HSE06": -0.21}, {"member": "In:Ga:Zn = 1:3:6, cooled at 10 K/ps", "note": "Over 8 values, with a standard error of about 0.15. In 1, the form leaves a lasting rearrangement of the film.", "r²SCAN": 0.13, "LAK": 0.13, "HSE06": 0.13}, {"member": "In:Ga:Zn = 1:1:2, cooled at 30 K/ps", "note": "Over 8 values, with a standard error of about 0.16. In 2, the form leaves a lasting rearrangement of the film.", "r²SCAN": -0.1, "LAK": -0.11, "HSE06": -0.11}, {"member": "In:Ga:Zn = 2:1:2, cooled at 10 K/ps", "note": "Over 7 values, with a standard error of about 0.19. In 3, the form leaves a lasting rearrangement of the film.", "r²SCAN": -0.07, "LAK": -0.07, "HSE06": -0.07}, {"member": "In:Ga:Zn = 3:1:2, cooled at 10 K/ps", "note": "Over 8 values, with a standard error of about 0.14. In 3, the form leaves a lasting rearrangement of the film. In 1, the form lies over another that a wider search found at its site.", "r²SCAN": -0.09, "LAK": -0.1, "HSE06": -0.11}], "agreement": {"margin": 0.27, "all methods": {"on_each_member's_sign": {"agree": 0, "disagree": 0, "too_close_to_tell": 5}, "on_each_pair's_order": {"agree": 1, "disagree": 0, "too_close_to_tell": 9}}, "LAK against r²SCAN": {"on_each_member's_sign": {"agree": 0, "disagree": 0, "too_close_to_tell": 5}, "on_each_pair's_order": {"agree": 1, "disagree": 0, "too_close_to_tell": 9}, "mean_difference": -0.006, "mean_absolute_difference_as_percent_of_the_mean_size": null, "mean_absolute_difference_in_changes_between_members_as_percent_of_their_mean_size": null}, "HSE06 against r²SCAN": {"on_each_member's_sign": {"agree": 0, "disagree": 0, "too_close_to_tell": 5}, "on_each_pair's_order": {"agree": 1, "disagree": 0, "too_close_to_tell": 9}, "mean_difference": -0.008, "mean_absolute_difference_as_percent_of_the_mean_size": null, "mean_absolute_difference_in_changes_between_members_as_percent_of_their_mean_size": null}}}, {"quantity": "the mean over a film of the Zn 2p shift of the nearest metal to an H on metal at charge 0, with the hole, in eV", "methods_and_checks": ["Plane-wave PAW DFT in VASP 6.6.1, with the potentials In_d, Ga_d_GW, Zn, O and H, at 450 eV, in a periodic amorphous cell of about 72 metal atoms, made self-consistent at the one k-point (¼, ¼, ¼). Each run begins with a rough one in PBEsol, which in a charged cell gives a BRMIX warning, as it starts from neutral atoms. Every run is a single point at a structure that r²SCAN relaxed in our DFT code, in a cell that a learned potential had quenched. A defect's structure is a minimum from a search about one site. It needn't be the lowest there, nor its charge the stable one. The cell has one defect for about 100 O, and a uniform background cancels any charge. Its O are matched to the perfect film's by the least movement, which also names any vacant site, and a distance from the defect is from the nearest of that site and its H. r²SCAN and LAK are meta-GGAs, and HSE06 is a screened hybrid. A shift is a core electron's binding energy, as XPS sees it, less its element's mean in the perfect cell. An initial-state shift has no hole, and is that of the depth of r²SCAN's 1s level, for the metals too. A shift with the hole comes from the cost in total energy of taking an electron from one atom's O 1s, In 3d, Ga 2p or Zn 2p shell and out of the cell, while the valence electrons relax, without spin, and the atoms and the other core electrons are held. That cost less the 1s level's depth is set against its mean over eight O, or two atoms of that metal, drawn at random from the perfect cell, and the difference is added to the initial-state shift. A defect's cell is aligned with the perfect one on the levels of the half of the atoms that lie furthest from the defect. The atoms described are any hydroxyl's O, the nearest metal to any H on metal and, where electrons are trapped, the nearby metal or pair of metals whose spheres gain most s electrons in r²SCAN. Beside an H, those must also match the metals that hold the electrons in our DFT code. If that leaves no O or no metal, the most changed one is added, which is that within 4 Å whose 1s level the defect moves most, up or down. In, Ga and Zn count as bonded to O within 2.65, 2.35 and 2.5 Å, and to H within 2.45, 2.2 and 2.25, and H to O within 1.3. An initial-state shift can have the wrong sign beside a defect: in our first 450 or so defects, r²SCAN's hole added 0.4 to 1.0 eV at a hydroxyl, and took 0.3 to 1.0 eV from a metal with trapped electrons, 0.2 ± 0.1 from a hydride's metal and 0.1 ± 0.2 from an O beside a vacancy. Beside a charged defect that was alone, with no free carriers, the shifts would be roughly 0.2 eV higher for each positive charge and lower for each negative one, which can be 100% of them, and that isn't added. The few drawn atoms leave the zero of the shifts with a hole unsure by about 0.04 eV, or 8% of a shift of 0.5 eV. In five defects' cells, a cutoff of 600 eV or four k-points moved r²SCAN's shifts by at most 0.01 eV, or 2% of their mean size. Between gases, such shifts were within about 5% of those of PySCF with all electrons, though each metal had only two or three gases. No larger cell was tried, and no second code has repeated a film. Against hydroxyls' measured O 1s shifts in eight crystalline hydroxides and oxyhydroxides, r²SCAN's were 14% (0.16 eV) off on average, mostly too small, which passes our bar of 25%. LAK's and HSE06's were 12% off. In amorphous InGaZnO₄, ZnGa₂O₄ and ZnAl₂O₄, seven separations of O 1s from a metal's line, less the same in that metal's own oxide, were 92% (0.23 eV) off in r²SCAN, which misses that bar, though the sources themselves scatter by 0.1 to 0.3 eV. The shifts of metal–metal bonds in GaSe and InSe had the right sign and were 33% too small, but are too few for a test. No shift at a vacancy or a hydride was checked. Sites with no such form, which can be most of them, give no value. Two sites that lead to one form count once, and a quantity is over those that have it in all its methods. The methods share their atoms, so they can agree on a difference that is only the sample's scatter."], "members": [{"member": "In:Ga:Zn = 0:1:2, cooled at 30 K/ps", "note": "Over 7 values, with a standard error of about 0.15. In 3, the form leaves a lasting rearrangement of the film.", "r²SCAN": 0.18, "LAK": 0.15, "HSE06": 0.16}, {"member": "In:Ga:Zn = 1:3:6, cooled at 10 K/ps", "note": "Over 7 values, with a standard error of about 0.11.", "r²SCAN": 0.46, "LAK": 0.44, "HSE06": 0.44}, {"member": "In:Ga:Zn = 1:1:2, cooled at 30 K/ps", "note": "Over 7 values, with a standard error of about 0.14. In 1, the form leaves a lasting rearrangement of the film.", "r²SCAN": 0.09, "LAK": 0.05, "HSE06": 0.08}, {"member": "In:Ga:Zn = 2:1:2, cooled at 10 K/ps", "note": "Over 4 values, with a standard error of about 0.20. In 3, the form leaves a lasting rearrangement of the film.", "r²SCAN": 0.39, "LAK": 0.36, "HSE06": 0.38}, {"member": "In:Ga:Zn = 3:1:2, cooled at 10 K/ps", "note": "Over 5 values, with a standard error of about 0.14. In 1, the form leaves a lasting rearrangement of the film. In 1, the form lies over another that a wider search found at its site.", "r²SCAN": 0.01, "LAK": -0.01, "HSE06": 0.0}], "agreement": {"margin": 0.29, "all methods": {"on_each_member's_sign": {"agree": 2, "disagree": 0, "too_close_to_tell": 3}, "on_each_pair's_order": {"agree": 4, "disagree": 0, "too_close_to_tell": 6}}, "LAK against r²SCAN": {"on_each_member's_sign": {"agree": 2, "disagree": 0, "too_close_to_tell": 3}, "on_each_pair's_order": {"agree": 4, "disagree": 0, "too_close_to_tell": 6}, "mean_difference": -0.028, "mean_absolute_difference_as_percent_of_the_mean_size": null, "mean_absolute_difference_in_changes_between_members_as_percent_of_their_mean_size": null}, "HSE06 against r²SCAN": {"on_each_member's_sign": {"agree": 2, "disagree": 0, "too_close_to_tell": 3}, "on_each_pair's_order": {"agree": 4, "disagree": 0, "too_close_to_tell": 6}, "mean_difference": -0.014, "mean_absolute_difference_as_percent_of_the_mean_size": null, "mean_absolute_difference_in_changes_between_members_as_percent_of_their_mean_size": null}}}, {"quantity": "the mean over a film of the change from the perfect film in the mean initial-state shift of the O other than a hydroxyl's within 4 Å of the defect at charge +2, in eV", "methods_and_checks": ["Plane-wave PAW DFT in VASP 6.6.1, with the potentials In_d, Ga_d_GW, Zn, O and H, at 450 eV, in a periodic amorphous cell of about 72 metal atoms, made self-consistent at the one k-point (¼, ¼, ¼). Each run begins with a rough one in PBEsol, which in a charged cell gives a BRMIX warning, as it starts from neutral atoms. Every run is a single point at a structure that r²SCAN relaxed in our DFT code, in a cell that a learned potential had quenched. A defect's structure is a minimum from a search about one site. It needn't be the lowest there, nor its charge the stable one. The cell has one defect for about 100 O, and a uniform background cancels any charge. Its O are matched to the perfect film's by the least movement, which also names any vacant site, and a distance from the defect is from the nearest of that site and its H. r²SCAN and LAK are meta-GGAs, and HSE06 is a screened hybrid. A shift is a core electron's binding energy, as XPS sees it, less its element's mean in the perfect cell. An initial-state shift has no hole, and is that of the depth of r²SCAN's 1s level, for the metals too. A shift with the hole comes from the cost in total energy of taking an electron from one atom's O 1s, In 3d, Ga 2p or Zn 2p shell and out of the cell, while the valence electrons relax, without spin, and the atoms and the other core electrons are held. That cost less the 1s level's depth is set against its mean over eight O, or two atoms of that metal, drawn at random from the perfect cell, and the difference is added to the initial-state shift. A defect's cell is aligned with the perfect one on the levels of the half of the atoms that lie furthest from the defect. The atoms described are any hydroxyl's O, the nearest metal to any H on metal and, where electrons are trapped, the nearby metal or pair of metals whose spheres gain most s electrons in r²SCAN. Beside an H, those must also match the metals that hold the electrons in our DFT code. If that leaves no O or no metal, the most changed one is added, which is that within 4 Å whose 1s level the defect moves most, up or down. In, Ga and Zn count as bonded to O within 2.65, 2.35 and 2.5 Å, and to H within 2.45, 2.2 and 2.25, and H to O within 1.3. An initial-state shift can have the wrong sign beside a defect: in our first 450 or so defects, r²SCAN's hole added 0.4 to 1.0 eV at a hydroxyl, and took 0.3 to 1.0 eV from a metal with trapped electrons, 0.2 ± 0.1 from a hydride's metal and 0.1 ± 0.2 from an O beside a vacancy. Beside a charged defect that was alone, with no free carriers, the shifts would be roughly 0.2 eV higher for each positive charge and lower for each negative one, which can be 100% of them, and that isn't added. The few drawn atoms leave the zero of the shifts with a hole unsure by about 0.04 eV, or 8% of a shift of 0.5 eV. In five defects' cells, a cutoff of 600 eV or four k-points moved r²SCAN's shifts by at most 0.01 eV, or 2% of their mean size. Between gases, such shifts were within about 5% of those of PySCF with all electrons, though each metal had only two or three gases. No larger cell was tried, and no second code has repeated a film. Against hydroxyls' measured O 1s shifts in eight crystalline hydroxides and oxyhydroxides, r²SCAN's were 14% (0.16 eV) off on average, mostly too small, which passes our bar of 25%. LAK's and HSE06's were 12% off. In amorphous InGaZnO₄, ZnGa₂O₄ and ZnAl₂O₄, seven separations of O 1s from a metal's line, less the same in that metal's own oxide, were 92% (0.23 eV) off in r²SCAN, which misses that bar, though the sources themselves scatter by 0.1 to 0.3 eV. The shifts of metal–metal bonds in GaSe and InSe had the right sign and were 33% too small, but are too few for a test. No shift at a vacancy or a hydride was checked. Sites with no such form, which can be most of them, give no value. Two sites that lead to one form count once, and a quantity is over those that have it in all its methods. The methods share their atoms, so they can agree on a difference that is only the sample's scatter."], "members": [{"member": "In:Ga:Zn = 0:1:2, cooled at 30 K/ps", "note": "Over 7 values, with a standard error of about 0.03. In 1, the form leaves a lasting rearrangement of the film.", "r²SCAN": 0.16}, {"member": "In:Ga:Zn = 1:3:6, cooled at 10 K/ps", "note": "Over 8 values, with a standard error of about 0.01. In 1, the form relaxes to another structure in HSE06. In 1, the form leaves a lasting rearrangement of the film.", "r²SCAN": 0.19}, {"member": "In:Ga:Zn = 1:1:2, cooled at 30 K/ps", "note": "Over 8 values, with a standard error of about 0.03. In 1, the form leaves a lasting rearrangement of the film.", "r²SCAN": 0.19}, {"member": "In:Ga:Zn = 2:1:2, cooled at 10 K/ps", "note": "Over 7 values, with a standard error of about 0.03. In 2, the form relaxes to another structure in HSE06. In 1, the form leaves a lasting rearrangement of the film.", "r²SCAN": 0.12}, {"member": "In:Ga:Zn = 3:1:2, cooled at 10 K/ps", "note": "Over 7 values, with a standard error of about 0.03. In 2, the form leaves a lasting rearrangement of the film.", "r²SCAN": 0.13}]}, {"quantity": "the mean over a film of the change from the perfect film in the mean initial-state shift of the O within 4 Å of the defect at charge 0, in eV", "methods_and_checks": ["Plane-wave PAW DFT in VASP 6.6.1, with the potentials In_d, Ga_d_GW, Zn, O and H, at 450 eV, in a periodic amorphous cell of about 72 metal atoms, made self-consistent at the one k-point (¼, ¼, ¼). Each run begins with a rough one in PBEsol, which in a charged cell gives a BRMIX warning, as it starts from neutral atoms. Every run is a single point at a structure that r²SCAN relaxed in our DFT code, in a cell that a learned potential had quenched. A defect's structure is a minimum from a search about one site. It needn't be the lowest there, nor its charge the stable one. The cell has one defect for about 100 O, and a uniform background cancels any charge. Its O are matched to the perfect film's by the least movement, which also names any vacant site, and a distance from the defect is from the nearest of that site and its H. r²SCAN and LAK are meta-GGAs, and HSE06 is a screened hybrid. A shift is a core electron's binding energy, as XPS sees it, less its element's mean in the perfect cell. An initial-state shift has no hole, and is that of the depth of r²SCAN's 1s level, for the metals too. A shift with the hole comes from the cost in total energy of taking an electron from one atom's O 1s, In 3d, Ga 2p or Zn 2p shell and out of the cell, while the valence electrons relax, without spin, and the atoms and the other core electrons are held. That cost less the 1s level's depth is set against its mean over eight O, or two atoms of that metal, drawn at random from the perfect cell, and the difference is added to the initial-state shift. A defect's cell is aligned with the perfect one on the levels of the half of the atoms that lie furthest from the defect. The atoms described are any hydroxyl's O, the nearest metal to any H on metal and, where electrons are trapped, the nearby metal or pair of metals whose spheres gain most s electrons in r²SCAN. Beside an H, those must also match the metals that hold the electrons in our DFT code. If that leaves no O or no metal, the most changed one is added, which is that within 4 Å whose 1s level the defect moves most, up or down. In, Ga and Zn count as bonded to O within 2.65, 2.35 and 2.5 Å, and to H within 2.45, 2.2 and 2.25, and H to O within 1.3. An initial-state shift can have the wrong sign beside a defect: in our first 450 or so defects, r²SCAN's hole added 0.4 to 1.0 eV at a hydroxyl, and took 0.3 to 1.0 eV from a metal with trapped electrons, 0.2 ± 0.1 from a hydride's metal and 0.1 ± 0.2 from an O beside a vacancy. Beside a charged defect that was alone, with no free carriers, the shifts would be roughly 0.2 eV higher for each positive charge and lower for each negative one, which can be 100% of them, and that isn't added. The few drawn atoms leave the zero of the shifts with a hole unsure by about 0.04 eV, or 8% of a shift of 0.5 eV. In five defects' cells, a cutoff of 600 eV or four k-points moved r²SCAN's shifts by at most 0.01 eV, or 2% of their mean size. Between gases, such shifts were within about 5% of those of PySCF with all electrons, though each metal had only two or three gases. No larger cell was tried, and no second code has repeated a film. Against hydroxyls' measured O 1s shifts in eight crystalline hydroxides and oxyhydroxides, r²SCAN's were 14% (0.16 eV) off on average, mostly too small, which passes our bar of 25%. LAK's and HSE06's were 12% off. In amorphous InGaZnO₄, ZnGa₂O₄ and ZnAl₂O₄, seven separations of O 1s from a metal's line, less the same in that metal's own oxide, were 92% (0.23 eV) off in r²SCAN, which misses that bar, though the sources themselves scatter by 0.1 to 0.3 eV. The shifts of metal–metal bonds in GaSe and InSe had the right sign and were 33% too small, but are too few for a test. No shift at a vacancy or a hydride was checked. Sites with no such form, which can be most of them, give no value. Two sites that lead to one form count once, and a quantity is over those that have it in all its methods. The methods share their atoms, so they can agree on a difference that is only the sample's scatter."], "members": [{"member": "In:Ga:Zn = 0:1:2, cooled at 30 K/ps", "note": "Over 7 values, with a standard error of about 0.04. In 3, the form leaves a lasting rearrangement of the film.", "r²SCAN": 0.01}, {"member": "In:Ga:Zn = 1:3:6, cooled at 10 K/ps", "note": "Over 8 values, with a standard error of about 0.02. In 1, the form leaves a lasting rearrangement of the film.", "r²SCAN": 0.0}, {"member": "In:Ga:Zn = 1:1:2, cooled at 30 K/ps", "note": "Over 8 values, with a standard error of about 0.02. In 2, the form leaves a lasting rearrangement of the film.", "r²SCAN": 0.03}, {"member": "In:Ga:Zn = 2:1:2, cooled at 10 K/ps", "note": "Over 7 values, with a standard error of about 0.03. In 3, the form leaves a lasting rearrangement of the film.", "r²SCAN": 0.02}, {"member": "In:Ga:Zn = 3:1:2, cooled at 10 K/ps", "note": "Over 8 values, with a standard error of about 0.05. In 3, the form leaves a lasting rearrangement of the film. In 1, the form lies over another that a wider search found at its site.", "r²SCAN": 0.0}]}, {"quantity": "the mean over a film of the change from the perfect film in the number of the cell's O other than a hydroxyl's with an initial-state shift of over +0.8 eV at charge +2", "methods_and_checks": ["Plane-wave PAW DFT in VASP 6.6.1, with the potentials In_d, Ga_d_GW, Zn, O and H, at 450 eV, in a periodic amorphous cell of about 72 metal atoms, made self-consistent at the one k-point (¼, ¼, ¼). Each run begins with a rough one in PBEsol, which in a charged cell gives a BRMIX warning, as it starts from neutral atoms. Every run is a single point at a structure that r²SCAN relaxed in our DFT code, in a cell that a learned potential had quenched. A defect's structure is a minimum from a search about one site. It needn't be the lowest there, nor its charge the stable one. The cell has one defect for about 100 O, and a uniform background cancels any charge. Its O are matched to the perfect film's by the least movement, which also names any vacant site, and a distance from the defect is from the nearest of that site and its H. r²SCAN and LAK are meta-GGAs, and HSE06 is a screened hybrid. A shift is a core electron's binding energy, as XPS sees it, less its element's mean in the perfect cell. An initial-state shift has no hole, and is that of the depth of r²SCAN's 1s level, for the metals too. A shift with the hole comes from the cost in total energy of taking an electron from one atom's O 1s, In 3d, Ga 2p or Zn 2p shell and out of the cell, while the valence electrons relax, without spin, and the atoms and the other core electrons are held. That cost less the 1s level's depth is set against its mean over eight O, or two atoms of that metal, drawn at random from the perfect cell, and the difference is added to the initial-state shift. A defect's cell is aligned with the perfect one on the levels of the half of the atoms that lie furthest from the defect. The atoms described are any hydroxyl's O, the nearest metal to any H on metal and, where electrons are trapped, the nearby metal or pair of metals whose spheres gain most s electrons in r²SCAN. Beside an H, those must also match the metals that hold the electrons in our DFT code. If that leaves no O or no metal, the most changed one is added, which is that within 4 Å whose 1s level the defect moves most, up or down. In, Ga and Zn count as bonded to O within 2.65, 2.35 and 2.5 Å, and to H within 2.45, 2.2 and 2.25, and H to O within 1.3. An initial-state shift can have the wrong sign beside a defect: in our first 450 or so defects, r²SCAN's hole added 0.4 to 1.0 eV at a hydroxyl, and took 0.3 to 1.0 eV from a metal with trapped electrons, 0.2 ± 0.1 from a hydride's metal and 0.1 ± 0.2 from an O beside a vacancy. Beside a charged defect that was alone, with no free carriers, the shifts would be roughly 0.2 eV higher for each positive charge and lower for each negative one, which can be 100% of them, and that isn't added. The few drawn atoms leave the zero of the shifts with a hole unsure by about 0.04 eV, or 8% of a shift of 0.5 eV. In five defects' cells, a cutoff of 600 eV or four k-points moved r²SCAN's shifts by at most 0.01 eV, or 2% of their mean size. Between gases, such shifts were within about 5% of those of PySCF with all electrons, though each metal had only two or three gases. No larger cell was tried, and no second code has repeated a film. Against hydroxyls' measured O 1s shifts in eight crystalline hydroxides and oxyhydroxides, r²SCAN's were 14% (0.16 eV) off on average, mostly too small, which passes our bar of 25%. LAK's and HSE06's were 12% off. In amorphous InGaZnO₄, ZnGa₂O₄ and ZnAl₂O₄, seven separations of O 1s from a metal's line, less the same in that metal's own oxide, were 92% (0.23 eV) off in r²SCAN, which misses that bar, though the sources themselves scatter by 0.1 to 0.3 eV. The shifts of metal–metal bonds in GaSe and InSe had the right sign and were 33% too small, but are too few for a test. No shift at a vacancy or a hydride was checked. Sites with no such form, which can be most of them, give no value. Two sites that lead to one form count once, and a quantity is over those that have it in all its methods. The methods share their atoms, so they can agree on a difference that is only the sample's scatter."], "members": [{"member": "In:Ga:Zn = 0:1:2, cooled at 30 K/ps", "note": "Over 7 values, with a standard error of about 0.67. In 1, the form leaves a lasting rearrangement of the film.", "r²SCAN": 1.14}, {"member": "In:Ga:Zn = 1:3:6, cooled at 10 K/ps", "note": "Over 8 values, with a standard error of about 0.44. In 1, the form relaxes to another structure in HSE06. In 1, the form leaves a lasting rearrangement of the film.", "r²SCAN": 0.88}, {"member": "In:Ga:Zn = 1:1:2, cooled at 30 K/ps", "note": "Over 8 values, with a standard error of about 0.33. In 1, the form leaves a lasting rearrangement of the film.", "r²SCAN": 1.38}, {"member": "In:Ga:Zn = 2:1:2, cooled at 10 K/ps", "note": "Over 7 values, with a standard error of about 0.61. In 2, the form relaxes to another structure in HSE06. In 1, the form leaves a lasting rearrangement of the film.", "r²SCAN": 0.43}, {"member": "In:Ga:Zn = 3:1:2, cooled at 10 K/ps", "note": "Over 7 values, with a standard error of about 0.48. In 2, the form leaves a lasting rearrangement of the film.", "r²SCAN": 0.43}]}, {"quantity": "the mean over a film of the change from the perfect film in the number of the cell's O with an initial-state shift of over +0.8 eV at charge 0", "methods_and_checks": ["Plane-wave PAW DFT in VASP 6.6.1, with the potentials In_d, Ga_d_GW, Zn, O and H, at 450 eV, in a periodic amorphous cell of about 72 metal atoms, made self-consistent at the one k-point (¼, ¼, ¼). Each run begins with a rough one in PBEsol, which in a charged cell gives a BRMIX warning, as it starts from neutral atoms. Every run is a single point at a structure that r²SCAN relaxed in our DFT code, in a cell that a learned potential had quenched. A defect's structure is a minimum from a search about one site. It needn't be the lowest there, nor its charge the stable one. The cell has one defect for about 100 O, and a uniform background cancels any charge. Its O are matched to the perfect film's by the least movement, which also names any vacant site, and a distance from the defect is from the nearest of that site and its H. r²SCAN and LAK are meta-GGAs, and HSE06 is a screened hybrid. A shift is a core electron's binding energy, as XPS sees it, less its element's mean in the perfect cell. An initial-state shift has no hole, and is that of the depth of r²SCAN's 1s level, for the metals too. A shift with the hole comes from the cost in total energy of taking an electron from one atom's O 1s, In 3d, Ga 2p or Zn 2p shell and out of the cell, while the valence electrons relax, without spin, and the atoms and the other core electrons are held. That cost less the 1s level's depth is set against its mean over eight O, or two atoms of that metal, drawn at random from the perfect cell, and the difference is added to the initial-state shift. A defect's cell is aligned with the perfect one on the levels of the half of the atoms that lie furthest from the defect. The atoms described are any hydroxyl's O, the nearest metal to any H on metal and, where electrons are trapped, the nearby metal or pair of metals whose spheres gain most s electrons in r²SCAN. Beside an H, those must also match the metals that hold the electrons in our DFT code. If that leaves no O or no metal, the most changed one is added, which is that within 4 Å whose 1s level the defect moves most, up or down. In, Ga and Zn count as bonded to O within 2.65, 2.35 and 2.5 Å, and to H within 2.45, 2.2 and 2.25, and H to O within 1.3. An initial-state shift can have the wrong sign beside a defect: in our first 450 or so defects, r²SCAN's hole added 0.4 to 1.0 eV at a hydroxyl, and took 0.3 to 1.0 eV from a metal with trapped electrons, 0.2 ± 0.1 from a hydride's metal and 0.1 ± 0.2 from an O beside a vacancy. Beside a charged defect that was alone, with no free carriers, the shifts would be roughly 0.2 eV higher for each positive charge and lower for each negative one, which can be 100% of them, and that isn't added. The few drawn atoms leave the zero of the shifts with a hole unsure by about 0.04 eV, or 8% of a shift of 0.5 eV. In five defects' cells, a cutoff of 600 eV or four k-points moved r²SCAN's shifts by at most 0.01 eV, or 2% of their mean size. Between gases, such shifts were within about 5% of those of PySCF with all electrons, though each metal had only two or three gases. No larger cell was tried, and no second code has repeated a film. Against hydroxyls' measured O 1s shifts in eight crystalline hydroxides and oxyhydroxides, r²SCAN's were 14% (0.16 eV) off on average, mostly too small, which passes our bar of 25%. LAK's and HSE06's were 12% off. In amorphous InGaZnO₄, ZnGa₂O₄ and ZnAl₂O₄, seven separations of O 1s from a metal's line, less the same in that metal's own oxide, were 92% (0.23 eV) off in r²SCAN, which misses that bar, though the sources themselves scatter by 0.1 to 0.3 eV. The shifts of metal–metal bonds in GaSe and InSe had the right sign and were 33% too small, but are too few for a test. No shift at a vacancy or a hydride was checked. Sites with no such form, which can be most of them, give no value. Two sites that lead to one form count once, and a quantity is over those that have it in all its methods. The methods share their atoms, so they can agree on a difference that is only the sample's scatter."], "members": [{"member": "In:Ga:Zn = 0:1:2, cooled at 30 K/ps", "note": "Over 7 values, with a standard error of about 0.48. In 3, the form leaves a lasting rearrangement of the film.", "r²SCAN": -0.57}, {"member": "In:Ga:Zn = 1:3:6, cooled at 10 K/ps", "note": "Over 8 values, with a standard error of about 0.23. In 1, the form leaves a lasting rearrangement of the film.", "r²SCAN": 0.12}, {"member": "In:Ga:Zn = 1:1:2, cooled at 30 K/ps", "note": "Over 8 values, with a standard error of about 0.25. In 2, the form leaves a lasting rearrangement of the film.", "r²SCAN": 0.25}, {"member": "In:Ga:Zn = 2:1:2, cooled at 10 K/ps", "note": "Over 7 values, with a standard error of about 0.51. In 3, the form leaves a lasting rearrangement of the film.", "r²SCAN": -0.14}, {"member": "In:Ga:Zn = 3:1:2, cooled at 10 K/ps", "note": "Over 8 values, with a standard error of about 0.33. In 3, the form leaves a lasting rearrangement of the film. In 1, the form lies over another that a wider search found at its site.", "r²SCAN": -0.5}]}, {"quantity": "the mean over a film of the In 3d shift of the nearest metal to an H on metal at charge 0, with the hole, in eV", "methods_and_checks": ["Plane-wave PAW DFT in VASP 6.6.1, with the potentials In_d, Ga_d_GW, Zn, O and H, at 450 eV, in a periodic amorphous cell of about 72 metal atoms, made self-consistent at the one k-point (¼, ¼, ¼). Each run begins with a rough one in PBEsol, which in a charged cell gives a BRMIX warning, as it starts from neutral atoms. Every run is a single point at a structure that r²SCAN relaxed in our DFT code, in a cell that a learned potential had quenched. A defect's structure is a minimum from a search about one site. It needn't be the lowest there, nor its charge the stable one. The cell has one defect for about 100 O, and a uniform background cancels any charge. Its O are matched to the perfect film's by the least movement, which also names any vacant site, and a distance from the defect is from the nearest of that site and its H. r²SCAN and LAK are meta-GGAs, and HSE06 is a screened hybrid. A shift is a core electron's binding energy, as XPS sees it, less its element's mean in the perfect cell. An initial-state shift has no hole, and is that of the depth of r²SCAN's 1s level, for the metals too. A shift with the hole comes from the cost in total energy of taking an electron from one atom's O 1s, In 3d, Ga 2p or Zn 2p shell and out of the cell, while the valence electrons relax, without spin, and the atoms and the other core electrons are held. That cost less the 1s level's depth is set against its mean over eight O, or two atoms of that metal, drawn at random from the perfect cell, and the difference is added to the initial-state shift. A defect's cell is aligned with the perfect one on the levels of the half of the atoms that lie furthest from the defect. The atoms described are any hydroxyl's O, the nearest metal to any H on metal and, where electrons are trapped, the nearby metal or pair of metals whose spheres gain most s electrons in r²SCAN. Beside an H, those must also match the metals that hold the electrons in our DFT code. If that leaves no O or no metal, the most changed one is added, which is that within 4 Å whose 1s level the defect moves most, up or down. In, Ga and Zn count as bonded to O within 2.65, 2.35 and 2.5 Å, and to H within 2.45, 2.2 and 2.25, and H to O within 1.3. An initial-state shift can have the wrong sign beside a defect: in our first 450 or so defects, r²SCAN's hole added 0.4 to 1.0 eV at a hydroxyl, and took 0.3 to 1.0 eV from a metal with trapped electrons, 0.2 ± 0.1 from a hydride's metal and 0.1 ± 0.2 from an O beside a vacancy. Beside a charged defect that was alone, with no free carriers, the shifts would be roughly 0.2 eV higher for each positive charge and lower for each negative one, which can be 100% of them, and that isn't added. The few drawn atoms leave the zero of the shifts with a hole unsure by about 0.04 eV, or 8% of a shift of 0.5 eV. In five defects' cells, a cutoff of 600 eV or four k-points moved r²SCAN's shifts by at most 0.01 eV, or 2% of their mean size. Between gases, such shifts were within about 5% of those of PySCF with all electrons, though each metal had only two or three gases. No larger cell was tried, and no second code has repeated a film. Against hydroxyls' measured O 1s shifts in eight crystalline hydroxides and oxyhydroxides, r²SCAN's were 14% (0.16 eV) off on average, mostly too small, which passes our bar of 25%. LAK's and HSE06's were 12% off. In amorphous InGaZnO₄, ZnGa₂O₄ and ZnAl₂O₄, seven separations of O 1s from a metal's line, less the same in that metal's own oxide, were 92% (0.23 eV) off in r²SCAN, which misses that bar, though the sources themselves scatter by 0.1 to 0.3 eV. The shifts of metal–metal bonds in GaSe and InSe had the right sign and were 33% too small, but are too few for a test. No shift at a vacancy or a hydride was checked. Sites with no such form, which can be most of them, give no value. Two sites that lead to one form count once, and a quantity is over those that have it in all its methods. The methods share their atoms, so they can agree on a difference that is only the sample's scatter."], "members": [{"member": "In:Ga:Zn = 1:1:2, cooled at 30 K/ps", "note": "Over 7 values, with a standard error of about 0.07. In 2, the form leaves a lasting rearrangement of the film.", "r²SCAN": 0.23, "LAK": 0.23, "HSE06": 0.25}, {"member": "In:Ga:Zn = 2:1:2, cooled at 10 K/ps", "note": "Over 7 values, with a standard error of about 0.06. In 2, the form leaves a lasting rearrangement of the film.", "r²SCAN": -0.08, "LAK": -0.09, "HSE06": -0.1}, {"member": "In:Ga:Zn = 3:1:2, cooled at 10 K/ps", "note": "Over 8 values, with a standard error of about 0.07. In 3, the form leaves a lasting rearrangement of the film. In 1, the form lies over another that a wider search found at its site.", "r²SCAN": 0.12, "LAK": 0.12, "HSE06": 0.13}], "agreement": {"margin": 0.1, "all methods": {"on_each_member's_sign": {"agree": 2, "disagree": 0, "too_close_to_tell": 1}, "on_each_pair's_order": {"agree": 3, "disagree": 0}}, "LAK against r²SCAN": {"on_each_member's_sign": {"agree": 2, "disagree": 0, "too_close_to_tell": 1}, "on_each_pair's_order": {"agree": 3, "disagree": 0}, "mean_difference": -0.00333, "mean_absolute_difference_as_percent_of_the_mean_size": 2.3, "mean_absolute_difference_in_changes_between_members_as_percent_of_their_mean_size": 3.2}, "HSE06 against r²SCAN": {"on_each_member's_sign": {"agree": 2, "disagree": 0, "too_close_to_tell": 1}, "on_each_pair's_order": {"agree": 3, "disagree": 0}, "mean_difference": 0.00333, "mean_absolute_difference_as_percent_of_the_mean_size": 11.6, "mean_absolute_difference_in_changes_between_members_as_percent_of_their_mean_size": 12.9}}}]}